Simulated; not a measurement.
{"formula": "MgIr6Si4", "space_group": "P-6m2", "property": "plasma frequency and Fermi velocity", "method": {"name": "r²SCAN", "program": "The DFT code and BoltzTraP2 26.3.1", "known_error": "In our tests on 28 metals, its plasma frequencies missed the measured ones by 13% in the median and were mostly too high, most of all in the magnets Fe and FeSn, at 1.7 and 2.6 times the measured."}, "notes": ["BoltzTraP2 interpolated the bands from 140 irreducible k-points. The sums over the Fermi surface are at 300 K, without spin–orbit coupling. The plasma frequency is Drude's, unscreened. All electrons are taken to have one mean free path λ, which isn't calculated. Correlations that make electrons heavier are left out."], "structure": {"cell": {"a": 7.015, "c": 3.705}, "sites": [["Mg", "1a", 0, 0, 0], ["Ir", "3j", 0.5339, 0.4661, 0], ["Ir", "3k", 0.1942, 0.8058, 0.5], ["Si", "1c", "1/3", "2/3", 0], ["Si", "3k", 0.806, 0.194, 0.5]], "relaxed_in": "r²SCAN", "starting_structure": "a calculated one from the Alexandria database"}, "values": {"plasma_frequency_eV": 3.41, "rms_fermi_velocity_1e5_m_per_s": 4.99, "resistivity_times_mean_free_path_1e-16_ohm_m2": 22.0, "lowest_plasma_frequency_eV": 3.37, "highest_plasma_frequency_eV": 3.47, "resistivity_times_mean_free_path_along_best_axis_1e-16_ohm_m2": 21.6, "resistivity_times_mean_free_path_along_worst_axis_1e-16_ohm_m2": 22.2}, "ground_state": {"method": "r²SCAN", "program": "dft", "energy_above_hull_meV_per_atom": 9, "magnetic_order": "none"}, "notes_on_the_results": {"notes": ["The plasma frequency is 3.37 eV in the ab plane and 3.47 along c, with a root mean square of 3.41. On their own k-mesh, these sums have 0.26 states per eV and atom at the Fermi level.", "The resistivity times λ is 22.2 × 10⁻¹⁶ Ω m² in the ab plane and 21.6 along c, with a harmonic mean of 22.0."]}, "run_times": {"this_property": ["r²SCAN single point with band energies (11 atoms, 396 k-points, bands at 56 k-points): 23 s on 4 vCPUs (AMD EPYC).", "r²SCAN single point with band energies, 2 runs (11 atoms, 396 k-points): 12 s (bands at 140 k-points) and 18 s (bands at 320 k-points) on 16 vCPUs (AMD EPYC).", "BoltzTraP2, band interpolation and Boltzmann transport, 2 runs (11 atoms, 4 bands): 4 s (56 irreducible k-points) and 6 s (140 irreducible k-points) on 4 vCPUs (AMD EPYC).", "Together these used 10 vCPU-minutes."]}}